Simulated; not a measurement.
{"formula": "Na5BaTaP4", "space_group": "Cc", "property": "relaxed structure and formation energy", "method": {"name": "r²SCAN+rVV10", "program": "dft"}, "notes": ["A learned potential took the relaxation's first steps, and DFT finished it. No distortion of lower symmetry was looked for, except any that an order of spins or orbitals brings, so the crystal may be unstable against one.", "The values with spin–orbit coupling rest on a further run, with no atom moved. All the others leave it out.", "The hull is built from a list of measured and predicted phases of these elements, in the same method. Most of those were relaxed by a learned potential and then loosely by DFT, which in a few left the potential's cell as it was.", "In our tests the cohesive energies of 22 transition metals missed by 0.4 eV per atom on average, and a compound carries its elements' errors in proportion.", "A label such as Na1 counts that element's sites, in the structure's order.", "Our list of phases has no other structure of this formula, so none was compared.", "The gap in r²SCAN+rVV10 is typically 20 to 30% too narrow, by our tests."], "values": {"formation_energy_eV_per_atom": -0.733, "energy_above_hull_meV_per_atom": 21, "cohesive_energy_eV_per_atom": 3.5, "band_gap_eV": 1.38, "gap_is_direct": false, "least_direct_gap_eV": 1.47, "density_g_per_cm3": 3.27, "volume_Å3_per_atom": 25.75, "magnetic_order": "none", "formation_energy_with_spin_orbit_eV_per_atom": -0.732, "band_gap_with_spin_orbit_eV": 1.37, "least_direct_gap_with_spin_orbit_eV": 1.46, "dimensions_of_bonding": 3, "is_polar": true, "nearest_neighbours_Å": {"Ta–P": 2.38, "Na–P": 2.83, "Ba–P": 3.09}, "neighbours": {"Na1": "6 P at 3.01 to 3.45 Å, 1 Ta at 3.23 Å and 2 Na at 3.26 and 3.36 Å [NaP₆ octahedron, uneven bonds, angles 70 to 106°]", "Na2": "4 P at 2.89 to 3.21 Å [NaP₄, with angles of 78 to 134°]", "Na3 and Na4": "4 P at 2.83 to 3.14 Å [NaP₄, with angles of 79 to 134°]", "Na5": "5 P at 3.04 to 3.29 Å [NaP₅ square pyramid; 1 more P at 3.72 Å]", "Ba": "6 P at 3.09 to 3.57 Å, 1 Ta at 3.42 Å and 2 Na at 3.49 and 3.50 Å [BaP₆ octahedron, uneven bonds, angles 67 to 106°]", "Ta": "4 P (2 at 2.38, 1 at 2.39 and 1 at 2.42 Å) [TaP₄ tetrahedron]", "P1": "1 Ta at 2.42 Å, 5 Na at 2.93 to 3.19 Å and 2 Ba at 3.17 and 3.31 Å", "P2 and P3": "1 Ta at 2.38 to 2.39 Å, 6 Na at 2.83 to 3.31 Å and 1 Ba at 3.17 to 3.30 Å", "P4": "1 Ta at 2.38 Å, 6 Na at 2.96 to 3.45 Å and 2 Ba at 3.09 and 3.57 Å"}, "lowest_mixture_of_other_formulas": [{"formula": "Na7TaP4", "space_group": "P2_1/c", "share_of_atoms": 0.682, "formation_energy_eV_per_atom": -0.615, "structure_is_from": "OQMD"}, {"formula": "NaBaP", "space_group": "P-62m", "share_of_atoms": 0.171, "formation_energy_eV_per_atom": -0.991, "structure_is_from": "the Materials Project"}, {"formula": "Ba3P4", "space_group": "Fdd2", "share_of_atoms": 0.08, "formation_energy_eV_per_atom": -1.186, "structure_is_from": "the Materials Project"}, {"formula": "TaP", "space_group": "I4_1md", "share_of_atoms": 0.068, "formation_energy_eV_per_atom": -1.046, "structure_is_from": "the Materials Project"}], "energy_above_that_mixture_meV_per_atom": 21}, "structure": {"cell": {"a": 9.385, "b": 16.021, "c": 7.536, "beta": 90.95}, "sites": [["Na", "4a", 0, 0.0303, 0], ["Na", "4a", 0.0152, 0.3628, 0.6571], ["Na", "4a", 0.2295, 0.4321, 0.1684], ["Na", "4a", 0.2907, 0.0701, 0.6555], ["Na", "4a", 0.3045, 0.2705, 0.4906], ["Ba", "4a", 0.2066, 0.2324, 0.9868], ["Ta", "4a", 0.0122, 0.1637, 0.3851], ["P", "4a", 0.0109, 0.3077, 0.2865], ["P", "4a", 0.2218, 0.0946, 0.2892], ["P", "4a", 0.3011, 0.404, 0.7765], ["P", "4a", 0.4989, 0.3365, 0.2001]], "relaxed_in": "r²SCAN+rVV10", "before_relaxation": {"source": "a guess, made by putting other elements into another crystal's structure, and relaxing or resizing it with learned potentials", "space_group": "Cc", "cell": {"a": 9.46, "b": 16.174, "c": 7.527, "beta": 90.98}, "sites": [["Na", "4a", 0, 0.0308, 0], ["Na", "4a", 0.0152, 0.3601, 0.6528], ["Na", "4a", 0.2323, 0.4325, 0.1622], ["Na", "4a", 0.2863, 0.0714, 0.6501], ["Na", "4a", 0.3046, 0.2715, 0.4903], ["Ba", "4a", 0.2078, 0.2333, 0.9874], ["Ta", "4a", 0.0111, 0.1631, 0.384], ["P", "4a", 0.0084, 0.3056, 0.2832], ["P", "4a", 0.2185, 0.0944, 0.2836], ["P", "4a", 0.3001, 0.4035, 0.7758], ["P", "4a", 0.4982, 0.3359, 0.2001]]}}, "notes_on_the_results": {"notes": ["Through its 4 to 6 P, each Na shares faces with 0 to 4 Na, 0 to 1 Ba and 0 to 1 Ta, edges with 2 to 5 Na, 0 to 2 Ba and 1 to 2 Ta, and corners with 12 to 15 Na (Na–P–Na 83 to 153°), 1 to 4 Ba and 1 to 2 Ta. Through its 6 P, Ba shares faces with 3 Na and 1 Ta, edges with 6 Na and 1 Ta, and corners with 13 Na, 4 Ba (Ba–P–Ba 128 to 140°) and 1 Ta. Through its 4 P, Ta shares faces with 1 Na and 1 Ba, edges with 6 Na and 1 Ba, and corners with 8 Na and 1 Ba.", "The formation energy is relative to bcc Na, bcc Ba, bcc Ta and black P (measured enthalpies usually start from red P or else from white P, which lies higher).", "The relaxed crystal is itself among the listed phases, one built by analogy with a form of Na₅SrTaP₄.", "No moments survive from a start with parallel spins.", "The band gap is indirect, from a point near k = (0.13, 0.56, −0.24) to Γ. The least direct gap lies at a point near k = (0, 0.15, 0). Here k is in the reciprocal axes of the conventional cell."], "on_the_method": {"known_error": "On compounds with a large volume per atom in our tests, it missed measured formation enthalpies by 0.06 eV per atom and volumes by 1.7% on average. Its competing phases and elements may have used any of our builds. Put on one zero, their energies agreed within 0.13 meV per atom in nine of ten, but about one magnetic run in fifty ended in another state."}}, "run_times": {"relaxation_and_ground_state": ["The learned potential PET-MAD, first guess at the structure, which DFT may not use (22 atoms): 11 s on 4 vCPUs (AMD EPYC).", "r²SCAN+rVV10 single point, 2 runs (22 atoms): 11 s (80 k-points) and 19 s (16 k-points, spin-polarised) on 16 vCPUs.", "r²SCAN+rVV10 single point (22 atoms, 12 k-points): 19 s on 4 vCPUs (Intel Xeon).", "r²SCAN+rVV10 relaxation (22 atoms, 16 k-points, 6 steps): 27 s on 16 vCPUs (Intel Xeon).", "r²SCAN+rVV10 single point with band energies, 5 runs (22 atoms, 3×3×3 k-mesh): from 16 s (bands at 15 k-points) to 34 s (bands at 40 k-points) on 16 vCPUs (Intel Xeon), summing to 1.9 min.", "r²SCAN+rVV10+SOC single point with band energies (22 atoms, 12 k-points, bands at 13 k-points): 54 s on 16 vCPUs (Intel Xeon).", "Together these used 63 vCPU-minutes."]}}